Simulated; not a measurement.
{"formula": "C14H14BrN", "space_group": "P-1", "property": "Bader charges", "method": {"name": "r²SCAN+rVV10, with Bader's analysis of the density", "program": "our DFT code", "known_error": "In our tests on over 100 crystals, our DFT code's and VASP's mean charges of an element differed by 0.01 e in the median, and by about 0.3 e at most, in perchlorates, where our DFT code's match a calculation with all the electrons."}, "notes": ["Sites are numbered by element in the order of the structure's list, and are given only where an element's atoms differ by 0.05 e or more.", "A Bader charge is not an oxidation state: in a salt it's usually smaller, and in an alloy it also counts how the atoms share the space.", "Our own script averages the atoms' charges, and gives any maximum of the density on a bond between two like atoms of a non-metal or metalloid to those atoms.", "The remaining notes are on the crystal's structure and ground state.", "In a crystal of molecules, the gap in r²SCAN+rVV10 was typically 35 to 45% narrower than by G₀W₀ in our tests."], "values": {"mean_charges_e": {"C": 0.05, "H": 0.04, "N": -1.22, "Br": -0.11}, "charges_of_unlike_sites_e": {"C1": -0.01, "C2": 0.71, "C3": 0.3, "C4": -0.04, "C5": 0.04, "C6": -0.03, "C7": 0.01, "C8": -0.02, "C9": -0.13, "C10": 0.01, "C11": -0.02, "C12": -0.02, "C13": 0.01, "C14": -0.07, "H1": 0.04, "H2": 0.02, "H3": 0.08, "H4": 0.06, "H5": 0.03, "H6": 0.0, "H7": 0.05, "H8": 0.03, "H9": 0.04, "H10": 0.07, "H11": 0.03, "H12": 0.04, "H13": 0.03, "H14": 0.07}, "mean_basin_volumes_Å3": {"C": 9.5, "H": 6.4, "N": 16.9, "Br": 35.9}}, "structure": {"cell": {"a": 7.246, "b": 7.856, "c": 10.295, "alpha": 84.42, "beta": 78.32, "gamma": 78.87}, "sites": [["C", "2i", 0.006, 0.0802, 0.2763], ["C", "2i", 0.1162, 0.7392, 0.5502], ["C", "2i", 0.1609, 0.1462, 0.3307], ["C", "2i", 0.1551, 0.4644, 0.7432], ["C", "2i", 0.1714, 0.783, 0.6763], ["C", "2i", 0.1763, 0.3172, 0.8292], ["C", "2i", 0.1887, 0.6243, 0.7734], ["C", "2i", 0.2318, 0.3262, 0.9492], ["C", "2i", 0.2424, 0.6283, 0.896], ["C", "2i", 0.2646, 0.483, 0.9834], ["C", "2i", 0.2881, 0.6898, 0.4513], ["C", "2i", 0.2934, 0.6083, 0.3261], ["C", "2i", 0.3713, 0.8304, 0.6216], ["C", "2i", 0.4319, 0.7434, 0.4921], ["H", "2i", 0.0147, 0.0458, 0.6734], ["H", "2i", 0.0399, 0.0674, 0.1693], ["H", "2i", 0.1128, 0.454, 0.6495], ["H", "2i", 0.1499, 0.1954, 0.802], ["H", "2i", 0.1935, 0.688, 0.2683], ["H", "2i", 0.225, 0.2429, 0.2605], ["H", "2i", 0.25, 0.2125, 0.017], ["H", "2i", 0.2775, 0.0424, 0.3505], ["H", "2i", 0.2478, 0.4822, 0.3488], ["H", "2i", 0.3072, 0.4929, 0.0768], ["H", "2i", 0.361, 0.9719, 0.6048], ["H", "2i", 0.4366, 0.5911, 0.265], ["H", "2i", 0.4729, 0.7869, 0.688], ["H", "2i", 0.4228, 0.2686, 0.5639], ["N", "2i", 0.0621, 0.2285, 0.4555], ["Br", "2i", 0.2895, 0.8385, 0.9525]], "relaxed_in": "r²SCAN+rVV10", "starting_structure": "a measured one from the Crystallography Open Database"}, "ground_state": {"method": "r²SCAN+rVV10", "program": "our DFT code", "energy_above_hull_meV_per_atom": 226, "magnetic_order": "none"}, "notes_on_the_results": {"notes": ["The remaining notes are on the crystal's structure and ground state.", "Its volume ends 6% smaller than in the measured structure from which it began. The calculation leaves out thermal and zero-point expansion."]}, "run_times": {"this_property": ["Our DFT code, r²SCAN+rVV10 single point with Bader charges (60 atoms, 75 k-points): 30 s on 16 vCPUs (AMD EPYC)."]}}